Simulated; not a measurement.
{"formula": "Ba4Bi3CuO12", "space_group": "Im-3m", "property": "relaxed structure and formation energy", "method": {"name": "r²SCAN", "program": "dft", "known_error": "On oxides and halides in our tests, it missed measured formation enthalpies by 0.07 eV per atom and volumes by 1% on average. Its competing phases and elements may have used one too. Put on one zero, their energies agreed within 0.13 meV per atom in nine of ten, but about one magnetic run in fifty ended in another state."}, "notes": ["A learned potential took the relaxation's first steps, and DFT finished it. No distortion of lower symmetry was looked for, except any that an order of spins or orbitals brings, so the crystal may be unstable against one.", "The values with spin–orbit coupling rest on a further run, with no atom moved and the spins started along c. All the others leave it out. In our tests on four compounds of Pb, formation energies lay 0.12 eV per atom below measured enthalpies on average without the coupling, and 0.03 below with it.", "The hull is built from a list of measured and predicted phases of these elements, in the same method. Most of those were relaxed by a learned potential and then loosely by DFT, which in a few left the potential's cell as it was.", "In our tests the cohesive energies of 22 transition metals missed by 0.4 eV per atom on average, and a compound carries its elements' errors in proportion.", "Without spin–orbit coupling, which lowers free atoms of Tl, Pb, Bi and Po, the cohesive energy is too high.", "The states at the Fermi level are averaged over about 0.1 eV.", "A label such as O1 counts that element's sites, in the structure's order.", "The formation energy is relative to bcc Ba, rhombohedral Bi, fcc Cu and O₂ molecules.", "Our list of phases has no other structure of this formula, so none was compared.", "r²SCAN binds monovalent Cu in oxides too weakly against divalent Cu and the metal, by about 0.1 eV for each Cu atom in our test against measurement. So it makes Cu₂O unstable against CuO and Cu, though the real one is stable.", "Without a U, r²SCAN can turn an insulating oxide or halide with moments into a metal.", "r²SCAN can give a metal moments that are too large, or that the real one lacks, and can choose the wrong order."], "structure": {"cell": {"a": 8.485}, "sites": [["Ba", "8c", 0.25, 0.25, 0.25], ["Bi", "6b", 0, 0.5, 0.5], ["Cu", "2a", 0, 0, 0], ["O", "12d", 0.25, 0, 0.5], ["O", "12e", 0.2517, 0, 0]], "relaxed_in": "r²SCAN", "before_relaxation": {"source": "a calculated one from the Alexandria database", "space_group": "Im-3m", "cell": {"a": 8.609}, "sites": [["Ba", "8c", 0.25, 0.25, 0.25], ["Bi", "6b", 0, 0.5, 0.5], ["Cu", "2a", 0, 0, 0], ["O", "12d", 0.25, 0, 0.5], ["O", "12e", 0.2496, 0, 0]]}}, "values": {"formation_energy_eV_per_atom": -1.888, "energy_above_hull_meV_per_atom": 18, "cohesive_energy_eV_per_atom": 4.54, "band_gap_eV": 0.0, "states_at_fermi_level_per_eV_per_atom": 0.13, "unenhanced_sommerfeld_coefficient_mJ_per_K2_per_mol_of_atoms": 0.3, "density_g_per_cm3": 7.79, "volume_Å3_per_atom": 15.27, "magnetic_order": "ferromagnetic", "kind_of_order_is_decided_in_this_method": true, "net_moment_μB_per_formula_unit": 0.5, "formation_energy_with_spin_orbit_eV_per_atom": -1.817, "band_gap_with_spin_orbit_eV": 0.0, "states_at_fermi_level_with_spin_orbit_per_eV_per_atom": 0.11, "dimensions_of_bonding": 3, "is_polar": false, "nearest_neighbours_Å": {"Bi–O": 2.11, "Cu–O": 2.14, "Ba–O": 3.0}, "neighbours": {"Ba": "12 O at 3.00 Å [BaO₁₂ cuboctahedron]", "Bi": "6 O (2 at 2.11 and 4 at 2.12 Å) [BiO₆ octahedron]", "Cu": "6 O at 2.14 Å [CuO₆ octahedron]", "O1": "2 Bi at 2.12 Å (180° apart) and 4 Ba at 3.00 Å", "O2": "1 Bi at 2.11 Å, 1 Cu at 2.14 Å (Bi–O–Cu 180°) and 4 Ba at 3.00 Å"}, "shortest_distances_of_other_pairs_Å": {"Ba–Bi": 3.67, "Ba–Cu": 3.67}, "lowest_mixture_of_other_formulas": [{"formula": "BaBiO3", "space_group": "C2/m", "share_of_atoms": 0.5, "formation_energy_eV_per_atom": -1.995, "structure_is_from": "the Materials Project"}, {"formula": "Ba4Bi2O9", "space_group": "P-1", "share_of_atoms": 0.188, "formation_energy_eV_per_atom": -2.152, "structure_is_by_analogy": true}, {"formula": "BaCu2O4", "space_group": "Cmmm", "share_of_atoms": 0.175, "formation_energy_eV_per_atom": -1.446, "structure_is_from": "our own calculations"}, {"formula": "Ba2Bi2O7", "space_group": "Imma", "share_of_atoms": 0.138, "formation_energy_eV_per_atom": -1.831, "structure_is_by_analogy": true}], "energy_above_that_mixture_meV_per_atom": 18}, "notes_on_the_results": {"notes": ["Through its 12 O, Ba shares faces with 6 Ba, 6 Bi and 2 Cu, and corners with 12 Ba. Through its 6 O, Bi shares faces with 8 Ba, and corners with 4 Bi (Bi–O–Bi 180°) and 2 Cu. Through its 6 O, Cu shares faces with 8 Ba, and corners with 6 Bi."]}, "run_times": {"relaxation_and_ground_state": ["The learned potential PET-MAD, first guess at the structure, which DFT may not use (20 atoms): 14 s on 4 vCPUs (AMD EPYC).", "r²SCAN single point, 7 runs (20 atoms): from 10 s (4×4×4 k-mesh, light settings) to 22 s (4×4×4 k-mesh, spin-polarised, light settings) on 4 vCPUs (AMD EPYC), summing to 2.1 min.", "r²SCAN single point, 8 runs (spin-polarised): from 10 s (40 atoms, 32 k-points, light settings) to 4.0 min (80 atoms, 128 k-points) on 16 vCPUs (AMD EPYC), summing to 7.2 min.", "r²SCAN relaxation, 3 runs (spin-polarised): from 15 s (20 atoms, 5×5×5 k-mesh, 5 steps) to 61 s (40 atoms, 96 k-points, 6 steps) on 16 vCPUs (AMD EPYC), summing to 1.7 min.", "r²SCAN single point with band energies (20 atoms, 8×8×8 k-mesh, bands at 47 k-points, spin-polarised): 28 s on 16 vCPUs (AMD EPYC).", "r²SCAN single point with density of states (20 atoms, 4×4×4 k-mesh, 8×8×8 k-mesh for the density of states, spin-polarised): 13 s on 16 vCPUs (AMD EPYC).", "r²SCAN+SOC single point with density of states (20 atoms, 4×4×4 k-mesh, 8×8×8 k-mesh for the density of states): 12 min on 16 vCPUs (AMD EPYC).", "Together these used 5.8 vCPU-hours."]}}